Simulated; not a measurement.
{"formula": "Ca5In2As6", "space_group": "Pbam", "property": "spin–orbit splittings at the band edges", "method": {"name": "r²SCAN with spin–orbit coupling", "program": "dft", "known_error": "In our tests on 11 semiconductors with no atom heavier than tellurium, r²SCAN's split-off energies were typically 5% under the measured ones (in Carrier and Wei, arXiv:cond-mat/0403409), while its gaps are usually too narrow, and its spin splittings have had only one test against measurement (Sakano et al., arXiv:1205.3005)."}, "notes": ["The bands, and so the gap, were made self-consistent with spin–orbit coupling, with no atom moved.", "The crystal has an inversion, which with time reversal keeps every level twofold, so no band's spins are split.", "Coordinates of k are in the reciprocal axes of the conventional cell."], "caution": "The crystal's structure or ground state is in some doubt; see the notes after the results.", "structure": {"cell": {"a": 11.412, "b": 13.36, "c": 4.266}, "sites": [["Ca", "2a", 0, 0, 0], ["Ca", "4g", 0.0891, 0.2506, 0], ["Ca", "4g", 0.1789, 0.5122, 0], ["In", "4h", 0.1656, 0.7155, 0.5], ["As", "4g", 0.1614, 0.8287, 0], ["As", "4h", 0.0303, 0.41, 0.5], ["As", "4h", 0.1506, 0.0967, 0.5]], "relaxed_in": "r²SCAN+rVV10", "starting_structure": "a calculated one from the Alexandria database"}, "values": {"r²SCAN_gap_without_the_coupling_eV": 0.62, "r²SCAN_gap_with_the_coupling_eV": 0.6, "valence_top_at": "near k = (0, 0.42, 0)", "conduction_bottom_at": "near k = (0, 0.42, 0)", "valence_spin_splitting_meV": 0, "valence_spin_splitting_coefficient_α_eV_Å": 0, "conduction_spin_splitting_meV": 0, "conduction_spin_splitting_coefficient_α_eV_Å": 0}, "ground_state": {"method": "r²SCAN+rVV10", "program": "dft", "energy_above_hull_meV_per_atom": 0, "magnetic_order": "none"}, "notes_on_the_results": {"notes": ["Without the coupling, neither edge is a threefold level that lies clear of the other bands, so no split-off energy is given.", "The remaining notes are on the crystal's structure and ground state.", "At its size, the gap in r²SCAN+rVV10 is typically 20 to 40% too narrow, by our tests, and can be under half the real one."]}, "run_times": {"this_property": ["r²SCAN single point (26 atoms, 20 k-points): 21 s on 4 vCPUs (AMD EPYC).", "r²SCAN single point (26 atoms, 72 k-points): 18 s on 16 vCPUs (Intel Xeon).", "r²SCAN single point with band energies, 3 runs (26 atoms, 40 k-points): from 16 s (bands at 13 k-points) to 38 s (bands at 74 k-points) on 16 vCPUs (AMD EPYC), summing to 72 s.", "r²SCAN+SOC single point with band energies (26 atoms, 24 k-points, with a search for the band edges over many further k-points): 44 s on 16 vCPUs (AMD EPYC).", "Together these used 37 vCPU-minutes."]}}